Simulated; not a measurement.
{"fragment": "CH3CH(CH)NC(CH3)O", "formula": "C5H8NO", "face": "Co(0001)", "about": "Part of a network of reactions for the thermal atomic layer deposition of Co on itself. The slab was cut from the crystal at rev-vdW-DF2's lattice (a = 2.478, c = 4.003 Å), and is 6.0 Å thick, with its lowest 50% of atoms held. It's a magnet in rev-vdW-DF2, with up to 1.7 μB on an atom, and the learned potentials that proposed its structures take no spin. In rev-vdW-DF2's tests of this slab with Cl, CO and an adatom, a finer k-mesh than the energies' moved an energy of adsorption by up to 0.02 eV (1.2%), a wider cell (where the site was the same) by 0.01 eV (0.7%), and more held layers by 0.02 eV (0.9%), where the percentages are of those energies' mean size. r²SCAN+rVV10 makes the clean slab a stronger magnet than rev-vdW-DF2 does (1.80 μB an atom against 1.67), and can stand apart on it: counted from CH₄ and H₂, it puts a C atom 0.67 eV higher, against at most 0.13 on the pure metals without spin.", "method": "Plane-wave PAW DFT. rev-vdW-DF2 made the structures and vibrations, from starts that learned potentials proposed, and r²SCAN+rVV10, optB88-vdW and RPBE are single points on those structures. optB88-vdW is close kin to rev-vdW-DF2, so their agreement shows little, and RPBE has no dispersion, so it binds large fragments too weakly. A star marks what is adsorbed. Each fragment is alone in its cell on a clean face, where a film that grows is crowded and rough. Energies are electronic, with no zero-point energy unless they say so. The slab is Co64, with its lowest 32 atoms held, in a cell of 0.85 nm² by 22.5 Å, with a dipole correction. Its k-mesh is 2×2 shifted for structures and 3×3 shifted for energies, which are extrapolated from a Gaussian smearing of 0.2 eV. Each energy had a search for lower electronic states. rev-vdW-DF2's also tested for a magnet, and the other methods have spin only where it found one. Free molecules and solids were relaxed in rev-vdW-DF2 too, in cells and meshes of their own, and each method has one cutoff for them and the slab. Atoms count as bonded within 1.22 times the sum of their covalent radii plus 0.1 Å, and hollows of different stacking aren't told apart. Wavenumbers are with the slab held still, so by the reduced mass the stretch of a bond to one of its atoms is too low, by up to about half where that atom is much the lighter.", "search": "The learned potential PET-MAD relaxed 112 starts, which were made by docking it at random sites. It then tried 96 changes to the lowest. Another learned potential relaxed 144 more starts. DFT relaxed 5 of the proposed structures.", "known_errors": ["Against 9 binding energies of H, O and small molecules on Ru, Rh and Ir, derived from measurements, the mean absolute error was 0.33 eV (29% of the mean size) in rev-vdW-DF2, 0.49 (43%) in r²SCAN+rVV10, 0.33 (29%) in optB88-vdW and 0.29 (25%) in RPBE. In rev-vdW-DF2, all of them were too strong. RPBE's error is mostly that of NH₃ and two alkanes, which it binds too weakly or not at all. In rev-vdW-DF2, 7 differences between them of over 0.2 eV (0.61 on average) were 25% off, and 100% had the right sign. So rev-vdW-DF2 missed our pass mark (0.2 eV and 25%, with differences under 50% off and 85% right in sign). Trends between faces are barely tested. No measured case had a halogen, a precursor or a large ligand, or was on Mo or a compound.", "A random 75 early fragments were searched again, about three times as hard and from another seed. In rev-vdW-DF2 that found a state over 0.1 eV lower (3% of a mean formation energy) in 6 of them, by at most 0.8 eV. The larger ones among them had had about 50 to 65 starts on PET-MAD, where later ones have 112."], "first_starts_that_became_something_else_on_PET-MAD": {"CH3C(CH)NC(CH3)O* + H*": 13, "CH3C(CH2)NC(CH3)O*": 5, "CH3CH(C)NC(CH3)O* + H*": 3, "cyclo[CH(CH3)CHN(C(CH3)(O))]*": 2, "others": 4}, "formation_energy_eV": {"reaction": "5 CH4(g) + NH3(g) + H2O(g) → CH3CH(CH)NC(CH3)O* + 8.5 H2(g)", "rev-vdW-DF2": 4.2, "r²SCAN+rVV10": 4.84, "optB88-vdW": 4.11, "RPBE": 6.7, "range": "2.59 eV, 52% of their mean size (0.73 eV without RPBE)", "signs": "agree"}, "in_rev-vdW-DF2": {"bonded": "C to 3 Co; N to 1 Co; O to 1 Co", "bonds_to_the_slab_Å": {"C1–Co(s)": [1.94, 1.95, 2.14], "N9–Co(s)": [1.94], "O15–Co(s)": [1.95]}, "own_bonds_Å": {"C1–C3": 1.53, "C3–C5": 1.54, "C3–N9": 1.48, "N9–C10": 1.32, "C10–C11": 1.51, "C10–O15": 1.29}, "bader_charge_e": -0.97, "bader_charges_e": {"C1": -0.47, "C3": 0.35, "C5": 0.02, "N9": -1.12, "C10": 1.27, "C11": 0.02, "O15": -1.13}, "work_function_eV": {"clean": 5.21, "with_it": 4.07}, "d_band_centre_of_the_bonded_atoms_when_clean_eV": -1.39, "moment_of_the_cell_μB": {"clean": 106.89, "with_it": 105.62}, "largest_move_of_a_slab_atom_Å": 0.14, "wavenumbers_cm-1": "18 61 100 105 150 170 218 231 248 289 367 429 479 506 558 576 608 661 825 883 940 997 1007 1020 1038 1085 1197 1236 1275 1338 1348 1369 1399 1426 1427 1434 1463 2550 2876 2930 2951 3000 3013 3021 3067", "poses_and_their_eV_above_it_on_the_structures_mesh": [["C to 3 Co; N to 1 Co; O to 1 Co", 0.0], ["C to 3 Co; N to 1 Co; O to 1 Co", 0.1], ["C to 3 Co; N to 1 Co; O to 2 Co", 0.12]], "structure_Å": "C1 0.00 0.00 1.40; H2 0.92 -0.45 1.90; C3 -0.93 0.44 2.53; H4 -1.09 -0.44 3.19; C5 -0.32 1.58 3.35; H6 -0.20 2.47 2.71; H7 -0.95 1.84 4.21; H8 0.68 1.29 3.72; N9 -2.23 0.84 1.94; C10 -3.37 0.84 2.63; C11 -3.48 0.39 4.06; H12 -4.23 1.02 4.57; H13 -2.54 0.43 4.61; H14 -3.86 -0.64 4.07; O15 -4.48 1.16 2.07; Co(s) -1.03 -0.89 0.00; Co(s) 1.44 -0.84 0.06; Co(s) 0.24 1.33 0.00; Co(s) -2.24 1.32 0.05; Co(s) -4.74 1.30 0.14"}, "run_times": ["a search for a fragment's poses with the learned potential PET-MAD (79 atoms): 1,473 s on 16 vCPUs (Intel Xeon).", "relaxations with a learned potential, and not DFT (79 atoms): 34 s on one shared H100.", "rev-vdW-DF2 relaxation of a slab, 6 runs (64 to 79 atoms): 82 to 1,027 s each on 16 vCPUs (AMD EPYC, Intel Xeon).", "rev-vdW-DF2 single point on a slab, with a search for lower electronic states, 3 runs (64 to 79 atoms): 138 to 294 s each on 16 vCPUs (AMD EPYC, Intel Xeon).", "r²SCAN+rVV10 single point on a slab, with a search for lower electronic states, 2 runs (64 to 79 atoms): 241 to 746 s each on 16 vCPUs (AMD EPYC, Intel Xeon).", "optB88-vdW single point on a slab, with a search for lower electronic states, 2 runs (64 to 79 atoms): 155 to 277 s each on 16 vCPUs (AMD EPYC, Intel Xeon).", "RPBE single point on a slab, with a search for lower electronic states, 2 runs (64 to 79 atoms): 124 to 144 s each on 16 vCPUs (AMD EPYC).", "rev-vdW-DF2 force constants of an adsorbate by finite differences in the DFT code, 3 runs (79 atoms): 557 to 894 s each on 16 vCPUs (AMD EPYC)."]}